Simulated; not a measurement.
{"material": "amorphous SiO₂/largely crystalline HfO₂ with an oxide layer of 75% Zr and 25% Y", "family": "dipole layers between amorphous silica and largely crystalline hafnia", "design": {"dopant": "Y", "codopant": "Zr", "share": 75}, "added_cations_1e14_per_cm2": {"Y": 1.81, "Zr": 5.44}, "method": "Learned potentials made this structure. NEP89 quenched the two films, and PET-MAD relaxed them, and then, with every mass set to 25 u, melted the middle of the stack at 5000 K, held it at 3200 K for 4.5 ps, cooled it to 1400 K in 9 ps and then to 100 K, and relaxed it. r²SCAN at 500 eV (PAW, Γ point, dipole correction) then relaxed it for up to 12 steps, towards 0.12 eV/Å. Atoms tagged 0 stayed where the potentials put them, and those tagged 2 moved as one body. The undoped stacks' and crystalline oxides' values were calculated beforehand in the DFT code, with the same PAW files. A threshold shift is the vacuum step of a blank, which is the same stack with a layer of HfO₂, less this stack's.", "check_against_measurements": "This method missed its check: for six elements, differences between mean shifts were 0.32 V off, where 0.25 was allowed and predicting no change gives 0.44. That supports a large change's direction, and not its size. The other quantities are unchecked. Measured with Y alone, in other stacks: −0.14 V for 0.1 nm of its oxide, and −0.22 V for 0.7 nm (Zheng et al., IEEE Transactions on Electron Devices, 2022). No measured shift was compared for Zr.", "limits": "There is no silicon channel, gate metal or fixed charge, and the layer was put at the interface by hand. The potentials have no explicit long-range electrostatics. PET-MAD's energies favour large dipoles more than r²SCAN's do, so it probably exaggerates differences between layers. The slab's free faces can set its gap. The melt's height is fixed by an assumed volume for each oxide, which the added thickness mostly repeats.", "note": "This is one small glass. Its step scatters from glass to glass by 0.6 to 1.2 V, depending on the layer, so only the mean of many is a prediction. A state's shares are as the DFT code divides it among the atoms, and another division would give other shares.", "zero_of_the_shifts": "The blank only adds HfO₂ to HfO₂, which should shift nothing, yet its vacuum step lies 0.26 ± 0.05 V from that of the stack with no layer, for an unknown cause. So the zero of these shifts is unsure by about that much, and those from the blank were mostly more negative than the measured ones. This layer's mean shift is negative from the blank and positive from the stack with no layer, so the calculation doesn't show which way it moves a threshold.", "threshold_shift_of_all_cells_V": {"mean": -0.12, "standard_error": 0.061, "cells": 127, "mean_from_the_stack_with_no_layer": 0.141}, "r2SCAN": {"vacuum_step_hafnia_less_silica_eV": -1.522, "slab_gap_eV": 3.726, "highest_filled_state_shares": {"O": 0.94, "Si": 0.0, "Hf": 0.06, "Zr": 0.01, "Y": 0.0}, "lowest_empty_state_shares": {"O": 0.38, "Si": 0.01, "Hf": 0.15, "Zr": 0.43, "Y": 0.03}, "threshold_shift_V": 0.1, "largest_force_left_eV_per_angstrom": 0.11, "dopants": {"Y": {"effective_coordination_number": 4.45, "oxygen_bond_angstrom": 2.209, "share_of_its_oxygens_on_Si": 0.3, "share_of_its_oxygens_on_Hf": 0.5}, "Zr": {"effective_coordination_number": 5.06, "oxygen_bond_angstrom": 2.074, "share_of_its_oxygens_on_Si": 0.33, "share_of_its_oxygens_on_Hf": 0.67}}, "Si_O_Si_bridges": 43, "oxygens_on_one_Si": 11, "O_O_bonds": 0}, "structure_from_the_learned_potentials": {"cell_angstrom": [10.5, 10.5, 29.0], "elements": "O O Si O O O O O O Si Si O Si Si Si O O O Si O O O Si O O O Si Si O O Si O O O Si O Si O O Si O O O O O Si O Si O Si Si O O Si Si Si O O O O O Si O O O O Si Si O O O O Hf Hf O Hf O O Hf O Hf O O Hf Hf O Hf O Hf O O O O O O Hf O O O O O Hf O Hf O O Hf Hf O O Hf O O O O O O O O O Hf O O O O Hf O O Hf Hf Hf O O Hf O Hf Hf O O O O O Hf O O Zr O O Y O O O O Zr Zr Zr O O O Zr O Zr O O O O Y", "tags": "10000100011111010100010000011110100100011101110110011100100100010010101011121212111122212122221111112211112121212221212212112212111122222222112211111111111111111111111", "positions_angstrom": [[5.444, 4.34, 10.164], [2.27, 1.735, 8.389], [4.449, 5.534, 6.191], [8.019, 7.15, 5.199], [8.524, 3.012, 6.423], [10.278, 5.215, 10.492], [5.318, 6.712, 5.451], [0.569, 9.319, 8.639], [6.514, 10.289, 7.689], [2.927, 0.923, 9.75], [5.973, 6.941, 15.393], [5.848, 8.537, 9.737], [0.869, 3.13, 13.723], [2.007, 0.358, 12.656], [6.81, 8.898, 8.507], [8.956, 0.715, 12.023], [5.598, 1.404, 5.826], [8.331, 9.05, 9.144], [6.651, 0.181, 6.091], [6.735, 7.722, 7.397], [9.37, 0.597, 7.842], [3.585, 0.628, 13.079], [8.494, 4.187, 7.536], [1.124, 5.967, 8.314], [9.398, 8.479, 6.89], [2.342, 7.92, 7.168], [1.857, 1.486, 6.801], [9.758, 3.737, 10.123], [4.488, 0.654, 10.448], [6.597, 5.408, 15.285], [9.403, 2.214, 11.814], [7.057, 4.287, 8.236], [4.091, 4.343, 12.279], [2.818, 5.676, 6.097], [5.484, 4.293, 8.581], [2.985, 2.497, 10.597], [4.62, 2.615, 6.324], [8.17, 0.663, 5.654], [8.886, 5.684, 7.12], [5.719, 8.112, 11.285], [1.579, 9.403, 13.272], [9.747, 2.983, 13.261], [1.88, 10.378, 6.569], [5.25, 6.598, 11.428], [0.121, 2.48, 10.763], [1.165, 5.989, 9.934], [4.791, 5.529, 7.787], [2.805, 3.845, 11.376], [4.533, 9.01, 12.005], [1.972, 9.331, 7.803], [1.638, 6.504, 6.848], [8.436, 3.321, 11.064], [1.347, 1.51, 13.749], [5.404, 5.005, 11.624], [9.27, 1.555, 6.519], [6.573, 7.714, 5.777], [1.059, 7.366, 10.717], [0.367, 1.914, 6.242], [4.869, 4.063, 5.592], [6.015, 0.558, 12.789], [4.868, 2.918, 7.925], [9.285, 6.987, 6.237], [3.149, 9.836, 8.795], [6.699, 4.752, 12.552], [9.59, 3.572, 8.564], [6.321, 9.27, 5.304], [4.69, 0.164, 11.938], [9.541, 9.507, 8.146], [1.899, 0.329, 11.058], [3.066, 2.214, 6.004], [2.419, 5.073, 10.382], [0.346, 6.641, 5.846], [4.677, 3.68, 19.766], [3.667, 8.343, 17.328], [5.385, 2.462, 15.919], [3.115, 0.597, 22.264], [6.713, 5.714, 20.258], [8.364, 9.688, 21.785], [9.525, 6.692, 18.372], [6.613, 7.283, 23.798], [2.955, 8.029, 14.205], [4.765, 10.127, 17.35], [10.243, 0.417, 20.046], [4.872, 0.053, 19.344], [10.114, 5.844, 22.275], [3.11, 4.47, 23.749], [8.368, 3.18, 23.372], [7.165, 7.984, 15.523], [4.866, 8.431, 23.369], [7.992, 5.354, 18.11], [1.366, 6.96, 21.983], [4.863, 1.715, 21.978], [4.865, 6.962, 21.98], [3.112, 9.721, 23.732], [8.081, 3.21, 15.387], [8.922, 8.976, 15.786], [9.56, 6.964, 16.354], [7.799, 7.974, 18.684], [9.533, 5.855, 13.863], [10.032, 5.738, 20.126], [10.113, 7.282, 23.798], [3.115, 5.844, 22.275], [3.135, 9.635, 15.51], [0.888, 1.818, 18.959], [2.569, 7.092, 15.987], [10.148, 8.411, 19.372], [6.614, 5.847, 22.272], [1.422, 9.347, 19.684], [10.118, 2.03, 23.792], [2.365, 7.969, 18.736], [8.365, 8.434, 23.37], [0.186, 1.93, 17.072], [8.37, 4.439, 21.792], [1.369, 1.714, 21.973], [1.36, 9.686, 21.785], [6.765, 0.15, 20.037], [6.617, 9.726, 23.741], [3.174, 5.436, 20.141], [4.87, 9.687, 21.786], [10.119, 4.472, 23.749], [1.366, 4.816, 19.612], [3.114, 2.027, 23.798], [1.505, 6.733, 13.787], [8.621, 10.323, 17.556], [4.86, 4.436, 21.793], [4.864, 3.18, 23.374], [0.476, 8.904, 16.128], [6.615, 4.473, 23.743], [8.492, 9.739, 19.504], [8.776, 1.598, 16.477], [8.158, 4.01, 19.714], [1.6, 0.038, 17.991], [8.363, 6.963, 21.981], [10.116, 0.595, 22.265], [6.614, 2.033, 23.794], [1.365, 8.43, 23.37], [6.614, 0.597, 22.267], [3.117, 7.28, 23.801], [10.114, 9.724, 23.74], [8.366, 1.714, 21.979], [2.363, 3.108, 19.24], [2.975, 0.224, 20.161], [1.367, 3.179, 23.371], [1.365, 4.435, 21.79], [7.106, 8.486, 12.045], [7.781, 10.053, 13.106], [4.927, 8.299, 19.079], [7.804, 2.698, 17.92], [5.176, 0.495, 15.295], [4.71, 1.929, 18.88], [7.37, 0.101, 15.11], [10.156, 3.247, 19.559], [5.3, 4.742, 18.179], [8.094, 4.586, 13.905], [6.147, 6.781, 18.738], [6.475, 3.786, 16.778], [9.191, 8.772, 13.8], [0.903, 4.008, 15.07], [0.767, 5.59, 17.765], [0.751, 6.009, 15.627], [1.659, 3.828, 12.547], [1.17, 0.139, 15.953], [5.17, 7.005, 16.833], [9.827, 0.428, 15.189], [4.862, 7.397, 14.306], [6.545, 3.128, 20.251], [10.46, 7.49, 12.513]]}, "structure_after_r2SCAN": {"cell_angstrom": [10.5, 10.5, 29.0], "elements": "O O Si O O O O O O Si Si O Si Si Si O O O Si O O O Si O O O Si Si O O Si O O O Si O Si O O Si O O O O O Si O Si O Si Si O O Si Si Si O O O O O Si O O O O Si Si O O O O Hf Hf O Hf O O Hf O Hf O O Hf Hf O Hf O Hf O O O O O O Hf O O O O O Hf O Hf O O Hf Hf O O Hf O O O O O O O O O Hf O O O O Hf O O Hf Hf Hf O O Hf O Hf Hf O O O O O Hf O O Zr O O Y O O O O Zr Zr Zr O O O Zr O Zr O O O O Y", "tags": "10000100011111010100010000011110100100011101110110011100100100010010101011121212111122212122221111112211112121212221212212112212111122222222112211111111111111111111111", "positions_angstrom": [[5.406, 4.223, 10.146], [2.27, 1.735, 8.389], [4.449, 5.534, 6.191], [8.019, 7.15, 5.199], [8.524, 3.012, 6.423], [10.349, 5.11, 10.522], [5.318, 6.712, 5.451], [0.569, 9.319, 8.639], [6.514, 10.289, 7.689], [2.995, 0.866, 9.714], [5.944, 6.342, 15.039], [5.79, 8.534, 9.672], [0.996, 2.804, 13.695], [2.166, 0.172, 12.611], [6.81, 8.898, 8.507], [9.051, 0.433, 11.763], [5.598, 1.404, 5.826], [8.33, 9.039, 9.141], [6.651, 0.181, 6.091], [6.735, 7.722, 7.397], [9.37, 0.597, 7.842], [3.737, 0.506, 13.015], [8.494, 4.187, 7.536], [1.124, 5.967, 8.314], [9.398, 8.479, 6.89], [2.342, 7.92, 7.168], [1.857, 1.486, 6.801], [9.805, 3.634, 10.127], [4.574, 0.54, 10.381], [6.62, 4.83, 14.963], [9.579, 1.905, 11.692], [7.057, 4.287, 8.236], [4.11, 4.29, 12.276], [2.818, 5.676, 6.097], [5.484, 4.293, 8.581], [3.144, 2.394, 10.537], [4.62, 2.615, 6.324], [8.17, 0.663, 5.654], [8.886, 5.684, 7.12], [5.685, 8.0, 11.184], [1.719, 9.251, 13.249], [9.931, 2.521, 13.182], [1.88, 10.378, 6.569], [5.097, 6.524, 11.194], [0.176, 2.317, 10.564], [1.269, 5.899, 9.91], [4.791, 5.529, 7.787], [2.882, 3.698, 11.35], [4.536, 8.885, 11.98], [1.972, 9.331, 7.803], [1.638, 6.504, 6.848], [8.577, 3.189, 11.216], [1.498, 1.213, 13.775], [5.378, 4.985, 11.554], [9.27, 1.555, 6.519], [6.573, 7.714, 5.777], [1.165, 7.243, 10.726], [0.367, 1.914, 6.242], [4.869, 4.063, 5.592], [6.196, 0.324, 12.632], [4.868, 2.918, 7.925], [9.285, 6.987, 6.237], [3.149, 9.836, 8.795], [6.766, 4.852, 12.325], [9.59, 3.572, 8.564], [6.321, 9.27, 5.304], [4.819, 0.036, 11.854], [9.541, 9.507, 8.146], [1.979, 0.27, 11.034], [3.066, 2.214, 6.004], [2.449, 4.896, 10.331], [0.346, 6.641, 5.846], [4.674, 2.946, 19.411], [3.685, 7.716, 16.996], [5.255, 1.947, 15.672], [3.108, -0.234, 21.925], [6.703, 4.945, 19.918], [8.358, 8.858, 21.447], [9.446, 5.982, 18.153], [6.607, 6.453, 23.46], [2.955, 7.545, 13.852], [4.85, 9.454, 17.087], [10.24, -0.313, 19.681], [4.88, -0.683, 19.068], [10.108, 5.014, 21.937], [3.104, 3.64, 23.41], [8.361, 2.349, 23.033], [7.078, 7.452, 15.15], [4.859, 7.601, 23.031], [7.943, 4.626, 17.762], [1.359, 6.13, 21.644], [4.857, 0.884, 21.64], [4.858, 6.132, 21.642], [3.106, 8.89, 23.393], [7.966, 2.546, 14.933], [8.862, 8.281, 15.519], [9.433, 6.41, 16.181], [7.729, 7.27, 18.413], [9.512, 5.282, 13.723], [9.972, 4.918, 19.815], [10.106, 6.452, 23.459], [3.108, 5.013, 21.937], [3.196, 9.032, 15.271], [0.766, 1.083, 18.433], [2.645, 6.532, 15.621], [10.114, 7.662, 19.128], [6.607, 5.016, 21.934], [1.4, 8.647, 19.309], [10.112, 1.199, 23.453], [2.345, 7.287, 18.354], [8.358, 7.604, 23.032], [0.125, 1.212, 16.546], [8.363, 3.608, 21.454], [1.362, 0.884, 21.635], [1.354, 8.855, 21.446], [6.78, -0.577, 19.726], [6.61, 8.896, 23.403], [3.148, 4.604, 19.798], [4.863, 8.856, 21.447], [10.113, 3.642, 23.411], [1.323, 4.047, 19.23], [3.108, 1.196, 23.46], [1.391, 6.396, 13.488], [8.709, 9.613, 17.212], [4.854, 3.606, 21.454], [4.857, 2.349, 23.035], [0.489, 8.138, 15.574], [6.608, 3.642, 23.405], [8.493, 9.012, 19.168], [8.662, 0.931, 16.042], [8.126, 3.261, 19.35], [1.522, -0.7, 17.561], [8.357, 6.132, 21.642], [10.11, -0.236, 21.927], [6.608, 1.202, 23.456], [1.358, 7.599, 23.031], [6.608, -0.233, 21.928], [3.11, 6.45, 23.463], [10.107, 8.894, 23.402], [8.359, 0.883, 21.64], [2.224, 2.37, 18.672], [2.973, -0.596, 19.825], [1.361, 2.348, 23.033], [1.358, 3.604, 21.452], [7.097, 8.268, 11.901], [7.948, 9.766, 12.972], [4.882, 7.579, 18.784], [7.753, 2.003, 17.497], [5.112, -0.026, 15.11], [4.609, 1.184, 18.612], [7.32, -0.373, 14.951], [10.075, 2.497, 19.126], [5.266, 4.061, 17.846], [8.098, 4.03, 13.531], [6.075, 6.058, 18.441], [6.474, 3.22, 16.407], [9.088, 8.169, 13.502], [1.015, 3.701, 15.0], [0.737, 5.063, 17.51], [0.752, 5.7, 15.419], [1.721, 3.508, 12.472], [1.112, -0.546, 15.463], [5.191, 6.375, 16.504], [9.733, -0.254, 14.691], [4.816, 6.769, 13.96], [6.527, 2.361, 19.867], [10.202, 6.851, 12.251]]}, "run_times": ["melt and quench of 2 cells with the learned potential PET-MAD, 64 runs (167 atoms): 2,131 to 6,857 s each on 4 vCPUs (AMD EPYC, Intel Xeon).", "r²SCAN relaxation, 127 runs (167 atoms): 118 to 1,053 s each on 16 vCPUs (AMD EPYC, Intel Xeon).", "HSE06 single point, 4 runs (167 atoms): 379 to 1,100 s each on 16 vCPUs (AMD EPYC)."]}